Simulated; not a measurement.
{"material": "monolayer WSi₂N₄ on W(110)", "family": "contacts to monolayer semiconductors", "design": {"channel": "WSi2N4", "contact": "W", "face": null}, "system": "monolayer WSi₂N₄ on W(110)", "channel": "WSi₂N₄", "contact": "W", "contact_structure": "bcc", "contact_face": "(110)", "method": "One unstrained sheet on a slab of the contact, relaxed in r²SCAN+rVV10 by our DFT code, with 0.1 eV of Gaussian smearing, from a structure that the learned potential PET-MAD had chosen and relaxed. The free sheet's HSE06 band edges, with spin–orbit shifts from r²SCAN in VASP, are placed by the electrostatic potential at the sheet's innermost atoms. The values are the cells' weighted mean.", "check_against_measurements": {"summary": "Against published spectra of 18 monolayers on clean conductors (such as those of Bruix et al.), hole barriers were 0.20 eV off (root mean square, and 0.64 at worst), and the change from one channel to another 0.13 eV off, while three monolayer transistors' electron barriers (Xing et al. and Liu et al.) were 0.16 to 0.63 eV under the calculated ones. The change from one contact to another is much less sure: in those spectra it was 0.23 eV off, no better than predicting no change (0.20), and in devices, mostly of thicker flakes that were calculated as one sheet, it was 0.34 eV off against 0.42, a gain that rests on one laboratory's series, with only 5 of 14 large calculated changes measured at half their size or more. One more measured contact gave no result, as its relaxation didn't settle. A later comparison, with one spectrum each of MoSSe, WSSe, PtTe₂, phosphorene, arsenene and PbI₂ (such as that of Sakano et al.), was worse: their hole barriers were 0.38 eV off (0.73 for phosphorene), and a change of channel 0.41 eV, against 0.73 for predicting none. Beyond those, only the dichalcogenides of Mo and W, PtSe₂, InSe and GaSe were compared. The other properties, the metallic compounds and most of the other contacts weren't.", "properties": {"electron barrier": {"bar": "missed, with an error of 0.23 eV in a change of contact in spectra, against 0.20 for predicting no change, though it met the bar in devices and, over all the spectra, for a change of channel", "least_change_taken_as_resolved": "0.45 eV"}, "hole barrier": {"bar": "missed, with an error of 0.23 eV in a change of contact in spectra, against 0.20 for predicting no change, though it met the bar in devices and, over all the spectra, for a change of channel", "least_change_taken_as_resolved": "0.45 eV"}}, "failed": {"a barrier's change between two contacts, against spectra": "an error in a change of 0.23 eV, against a bar of 0.40 and 0.20 for predicting no change, though it beat that against devices"}}, "limits": "This is an ideal, clean and static contact to an undoped sheet, unlike a metal that is evaporated straight onto one. The free sheet's edges are moved rigidly, which leaves out the contact's screening of the gap and the mixing of their states. Barriers read from transistors can be far lower. Only pure Fe, Co and Ni have spin, and no charge density wave is looked for, though a contact's free top layer can relax into one. The sheet can shift one thin slab's work function by up to about 0.3 eV.", "definitions": "The electron barrier is the sheet's conduction edge less the Fermi level, and the hole barrier the Fermi level less its valence edge. The spacing is between the two facing planes of atoms. The work of separation parts the two without letting either relax.", "free_sheet": {"structure": "MoSi₂N₄ type (α₁)", "lattice_A": [2.892, 2.892], "ionisation_energy_eV": 5.548, "electron_affinity_eV": 2.854}, "values": {"electron_barrier_eV": 1.066, "hole_barrier_eV": 1.628, "work_function_of_slab_underside_eV": 4.896, "vacuum_level_change_on_adding_sheet_eV": -0.971, "rigid_work_of_separation_J_per_m2": 0.429, "spacing_between_outer_planes_A": 3.424}, "cells": [{"contact_thickness": "4 planes", "contact_strains": [0.0385, -0.0131], "area_A2": 94.15, "weight": 0.5, "values": {"electron_barrier_eV": 1.123, "hole_barrier_eV": 1.571, "work_function_of_slab_underside_eV": 4.953, "vacuum_level_change_on_adding_sheet_eV": -0.973, "rigid_work_of_separation_J_per_m2": 0.423, "spacing_between_outer_planes_A": 3.45}, "largest_force_eV_per_A": 0.031, "structure_from_learned_potential": {"cell_A": [[-1.446, 7.513, 0.0], [-11.567, -5.009, 0.0], [0.0, 0.0, 30.202]], "symbols": ["W", "N", "Si", "N", "N", "Si", "N", "W", "N", "Si", "N", "N", "Si", "N", "W", "N", "Si", "N", "N", "Si", "N", "W", "N", "Si", "N", "N", "Si", "N", "W", "N", "Si", "N", "N", "Si", "N", "W", "N", "Si", "N", "N", "Si", "N", "W", "N", "Si", "N", "N", "Si", "N", "W", "N", "Si", "N", "N", "Si", "N", "W", "N", "Si", "N", "N", "Si", "N", "W", "N", "Si", "N", "N", "Si", "N", "W", "N", "Si", "N", "N", "Si", "N", "W", "N", "Si", "N", "N", "Si", "N", "W", "N", "Si", "N", "N", "Si", "N", "W", "W", "W", "W", "W", "W", "W", "W", "W", "W", "W", "W", "W", "W", "W", "W", "W", "W", "W", "W", "W", "W", "W", "W", "W", "W", "W", "W", "W", "W", "W", "W", "W", "W", "W", "W", "W", "W", "W", "W", "W", "W", "W", "W", "W", "W", "W", "W", "W", "W", "W", "W"], "positions_A": [[-15.294, 0.782, 19.678], [-15.291, 2.447, 20.945], [-15.289, 2.439, 22.675], [-13.845, 1.605, 23.189], [-15.276, 2.465, 18.391], [-15.265, 2.48, 16.685], [-13.814, 1.644, 16.161], [-16.73, 3.284, 19.668], [-16.737, 4.949, 20.937], [-16.734, 4.943, 22.67], [-15.291, 4.109, 23.182], [-16.736, 4.952, 18.372], [-16.741, 4.974, 16.661], [-15.283, 4.164, 16.113], [-12.396, 0.772, 19.701], [-12.396, 2.44, 20.966], [-12.396, 2.44, 22.694], [-10.948, 1.607, 23.201], [-12.381, 2.443, 18.423], [-12.371, 2.448, 16.722], [-10.929, 1.582, 16.197], [-13.838, 3.281, 19.689], [-13.849, 4.947, 20.958], [-13.844, 4.945, 22.687], [-12.398, 4.111, 23.199], [-13.842, 4.951, 18.413], [-13.844, 4.98, 16.709], [-12.404, 4.129, 16.189], [-15.293, 5.787, 19.678], [-15.297, 7.453, 20.952], [-15.29, 7.448, 22.681], [-13.845, 6.615, 23.194], [-15.3, 7.47, 18.413], [-15.299, 7.487, 16.715], [-13.855, 6.657, 16.219], [-10.939, 3.264, 19.707], [-10.946, 4.938, 20.972], [-10.948, 4.943, 22.699], [-9.499, 4.109, 23.2], [-10.944, 4.923, 18.443], [-10.948, 4.92, 16.745], [-9.519, 4.068, 16.181], [-12.394, 5.774, 19.706], [-12.396, 7.446, 20.971], [-12.395, 7.448, 22.698], [-10.946, 6.615, 23.202], [-12.39, 7.446, 18.445], [-12.386, 7.436, 16.749], [-10.941, 6.579, 16.253], [-8.048, 3.265, 19.689], [-8.049, 4.939, 20.958], [-8.053, 4.94, 22.686], [-6.606, 4.105, 23.185], [-8.066, 4.929, 18.416], [-8.067, 4.91, 16.716], [-6.636, 4.085, 16.153], [-9.498, 5.77, 19.704], [-9.493, 7.444, 20.964], [-9.498, 7.446, 22.692], [-8.05, 6.611, 23.19], [-9.489, 7.438, 18.426], [-9.485, 7.401, 16.723], [-8.027, 6.569, 16.186], [-10.939, 8.275, 19.706], [-10.938, 9.946, 20.968], [-10.945, 9.951, 22.696], [-9.496, 9.117, 23.195], [-10.931, 9.934, 18.42], [-10.93, 9.914, 16.717], [-9.492, 9.052, 16.142], [-5.166, 3.277, 19.666], [-5.168, 4.946, 20.941], [-5.165, 4.941, 22.672], [-3.722, 4.106, 23.18], [-5.182, 4.954, 18.395], [-5.186, 4.961, 16.694], [-3.746, 4.151, 16.155], [-6.613, 5.781, 19.679], [-6.604, 7.45, 20.943], [-6.608, 7.446, 22.674], [-5.164, 6.61, 23.179], [-6.604, 7.456, 18.39], [-6.593, 7.443, 16.683], [-5.129, 6.631, 16.154], [-8.048, 8.281, 19.683], [-8.048, 9.951, 20.946], [-8.053, 9.95, 22.677], [-6.608, 9.115, 23.179], [-8.053, 9.939, 18.383], [-8.057, 9.925, 16.673], [-6.605, 9.109, 16.095], [-10.223, 3.107, 13.489], [-7.368, 3.69, 13.501], [-4.557, 4.181, 13.512], [-1.829, 4.728, 13.458], [-10.711, 0.432, 13.454], [-7.935, 1.069, 13.552], [-5.128, 1.544, 13.597], [-2.318, 2.011, 13.574], [-11.083, -2.373, 13.484], [-8.366, -1.676, 13.454], [-5.652, -1.106, 13.491], [-2.877, -0.61, 13.489], [-0.051, -0.031, 13.484], [-9.955, -3.371, 11.368], [-7.174, -2.793, 11.368], [-5.839, 5.298, 11.368], [-3.059, 5.876, 11.368], [-11.846, 1.445, 11.368], [-9.065, 2.023, 11.368], [-6.284, 2.601, 11.368], [-3.504, 3.179, 11.368], [-0.723, 3.757, 11.368], [-9.51, -0.674, 11.368], [-6.729, -0.096, 11.368], [-3.948, 0.482, 11.368], [-1.168, 1.06, 11.368], [-11.122, -2.312, 9.131], [-8.342, -1.734, 9.131], [-5.561, -1.156, 9.131], [-2.781, -0.578, 9.131], [0.0, 0.0, 9.131], [-10.233, 3.082, 9.131], [-7.452, 3.66, 9.131], [-4.672, 4.238, 9.131], [-1.891, 4.816, 9.131], [-10.678, 0.385, 9.131], [-7.897, 0.963, 9.131], [-5.116, 1.541, 9.131], [-2.336, 2.119, 9.131], [-0.723, 3.757, 7.0], [-9.51, -0.674, 7.0], [-6.729, -0.096, 7.0], [-3.948, 0.482, 7.0], [-1.168, 1.06, 7.0], [-9.955, -3.371, 7.0], [-7.174, -2.793, 7.0], [-5.839, 5.298, 7.0], [-3.059, 5.876, 7.0], [-11.846, 1.445, 7.0], [-9.065, 2.023, 7.0], [-6.284, 2.601, 7.0], [-3.504, 3.179, 7.0]]}, "structure_after_dft": {"cell_A": [[-1.446, 7.513, 0.0], [-11.567, -5.009, 0.0], [0.0, 0.0, 30.202]], "symbols": ["W", "N", "Si", "N", "N", "Si", "N", "W", "N", "Si", "N", "N", "Si", "N", "W", "N", "Si", "N", "N", "Si", "N", "W", "N", "Si", "N", "N", "Si", "N", "W", "N", "Si", "N", "N", "Si", "N", "W", "N", "Si", "N", "N", "Si", "N", "W", "N", "Si", "N", "N", "Si", "N", "W", "N", "Si", "N", "N", "Si", "N", "W", "N", "Si", "N", "N", "Si", "N", "W", "N", "Si", "N", "N", "Si", "N", "W", "N", "Si", "N", "N", "Si", "N", "W", "N", "Si", "N", "N", "Si", "N", "W", "N", "Si", "N", "N", "Si", "N", "W", "W", "W", "W", "W", "W", "W", "W", "W", "W", "W", "W", "W", "W", "W", "W", "W", "W", "W", "W", "W", "W", "W", "W", "W", "W", "W", "W", "W", "W", "W", "W", "W", "W", "W", "W", "W", "W", "W", "W", "W", "W", "W", "W", "W", "W", "W", "W", "W", "W", "W", "W"], "positions_A": [[-15.296, 0.765, 19.91], [-15.296, 2.434, 21.161], [-15.295, 2.433, 22.895], [-13.85, 1.598, 23.391], [-15.293, 2.437, 18.658], [-15.292, 2.44, 16.924], [-13.844, 1.606, 16.443], [-16.741, 3.269, 19.908], [-16.742, 4.938, 21.159], [-16.741, 4.937, 22.894], [-15.296, 4.102, 23.389], [-16.742, 4.938, 18.653], [-16.743, 4.943, 16.916], [-15.296, 4.112, 16.427], [-12.403, 0.764, 19.915], [-12.403, 2.433, 21.165], [-12.403, 2.433, 22.899], [-10.957, 1.598, 23.393], [-12.4, 2.434, 18.665], [-12.399, 2.435, 16.932], [-10.954, 1.594, 16.446], [-13.848, 3.269, 19.912], [-13.851, 4.938, 21.164], [-13.849, 4.937, 22.898], [-12.403, 4.103, 23.392], [-13.85, 4.938, 18.661], [-13.851, 4.943, 16.926], [-12.406, 4.106, 16.443], [-15.296, 5.773, 19.91], [-15.297, 7.442, 21.162], [-15.295, 7.442, 22.897], [-13.85, 6.607, 23.392], [-15.297, 7.445, 18.663], [-15.298, 7.448, 16.931], [-13.854, 6.614, 16.449], [-10.955, 3.266, 19.915], [-10.956, 4.936, 21.166], [-10.956, 4.937, 22.9], [-9.51, 4.102, 23.392], [-10.957, 4.935, 18.666], [-10.958, 4.934, 16.932], [-9.515, 4.096, 16.444], [-12.403, 5.771, 19.915], [-12.403, 7.441, 21.166], [-12.403, 7.442, 22.9], [-10.956, 6.607, 23.393], [-12.403, 7.441, 18.668], [-12.403, 7.44, 16.936], [-10.957, 6.603, 16.453], [-8.064, 3.266, 19.911], [-8.064, 4.936, 21.162], [-8.064, 4.936, 22.896], [-6.618, 4.101, 23.389], [-8.067, 4.935, 18.661], [-8.068, 4.933, 16.926], [-6.624, 4.1, 16.434], [-9.511, 5.771, 19.914], [-9.509, 7.441, 21.164], [-9.51, 7.441, 22.898], [-8.064, 6.606, 23.39], [-9.51, 7.44, 18.662], [-9.509, 7.435, 16.928], [-8.061, 6.601, 16.442], [-10.956, 8.275, 19.915], [-10.954, 9.945, 21.164], [-10.956, 9.946, 22.899], [-9.51, 9.111, 23.391], [-10.955, 9.943, 18.663], [-10.954, 9.939, 16.928], [-9.509, 9.102, 16.432], [-5.174, 3.268, 19.907], [-5.174, 4.937, 21.159], [-5.173, 4.937, 22.894], [-3.728, 4.102, 23.388], [-5.176, 4.939, 18.657], [-5.178, 4.941, 16.923], [-3.733, 4.111, 16.436], [-6.62, 5.773, 19.909], [-6.618, 7.442, 21.16], [-6.619, 7.441, 22.894], [-5.173, 6.606, 23.388], [-6.618, 7.444, 18.655], [-6.616, 7.442, 16.92], [-5.167, 6.611, 16.436], [-8.064, 8.276, 19.909], [-8.063, 9.946, 21.16], [-8.064, 9.945, 22.895], [-6.619, 9.11, 23.388], [-8.064, 9.944, 18.654], [-8.065, 9.942, 16.917], [-6.618, 9.111, 16.419], [-10.233, 3.09, 12.985], [-7.443, 3.668, 12.99], [-4.656, 4.232, 12.988], [-1.878, 4.804, 12.982], [-10.677, 0.39, 12.981], [-7.903, 0.975, 12.994], [-5.118, 1.541, 13.005], [-2.332, 2.106, 12.999], [-11.119, -2.318, 12.988], [-8.346, -1.725, 12.983], [-5.57, -1.151, 12.985], [-2.791, -0.586, 12.986], [-0.007, -0.008, 12.983], [-9.955, -3.371, 10.863], [-7.174, -2.793, 10.863], [-5.839, 5.298, 10.863], [-3.059, 5.876, 10.863], [-11.846, 1.445, 10.863], [-9.065, 2.023, 10.863], [-6.284, 2.601, 10.863], [-3.504, 3.179, 10.863], [-0.723, 3.757, 10.863], [-9.51, -0.674, 10.863], [-6.729, -0.096, 10.863], [-3.948, 0.482, 10.863], [-1.168, 1.06, 10.863], [-11.122, -2.312, 8.63], [-8.342, -1.734, 8.63], [-5.561, -1.156, 8.63], [-2.781, -0.578, 8.63], [0.0, 0.0, 8.63], [-10.233, 3.082, 8.63], [-7.452, 3.66, 8.63], [-4.672, 4.238, 8.63], [-1.891, 4.816, 8.63], [-10.678, 0.385, 8.63], [-7.897, 0.963, 8.63], [-5.116, 1.541, 8.63], [-2.336, 2.119, 8.63], [-0.723, 3.757, 6.5], [-9.51, -0.674, 6.5], [-6.729, -0.096, 6.5], [-3.948, 0.482, 6.5], [-1.168, 1.06, 6.5], [-9.955, -3.371, 6.5], [-7.174, -2.793, 6.5], [-5.839, 5.298, 6.5], [-3.059, 5.876, 6.5], [-11.846, 1.445, 6.5], [-9.065, 2.023, 6.5], [-6.284, 2.601, 6.5], [-3.504, 3.179, 6.5]]}}, {"contact_thickness": "5 planes", "contact_strains": [0.0385, -0.0131], "area_A2": 94.15, "weight": 0.5, "values": {"electron_barrier_eV": 1.008, "hole_barrier_eV": 1.686, "work_function_of_slab_underside_eV": 4.839, "vacuum_level_change_on_adding_sheet_eV": -0.969, "rigid_work_of_separation_J_per_m2": 0.435, "spacing_between_outer_planes_A": 3.397}, "largest_force_eV_per_A": 0.019, "structure_from_learned_potential": {"cell_A": [[-1.446, 7.513, 0.0], [-11.567, -5.009, 0.0], [0.0, 0.0, 32.439]], "symbols": ["W", "N", "Si", "N", "N", "Si", "N", "W", "N", "Si", "N", "N", "Si", "N", "W", "N", "Si", "N", "N", "Si", "N", "W", "N", "Si", "N", "N", "Si", "N", "W", "N", "Si", "N", "N", "Si", "N", "W", "N", "Si", "N", "N", "Si", "N", "W", "N", "Si", "N", "N", "Si", "N", "W", "N", "Si", "N", "N", "Si", "N", "W", "N", "Si", "N", "N", "Si", "N", "W", "N", "Si", "N", "N", "Si", "N", "W", "N", "Si", "N", "N", "Si", "N", "W", "N", "Si", "N", "N", "Si", "N", "W", "N", "Si", "N", "N", "Si", "N", "W", "W", "W", "W", "W", "W", "W", "W", "W", "W", "W", "W", "W", "W", "W", "W", "W", "W", "W", "W", "W", "W", "W", "W", "W", "W", "W", "W", "W", "W", "W", "W", "W", "W", "W", "W", "W", "W", "W", "W", "W", "W", "W", "W", "W", "W", "W", "W", "W", "W", "W", "W", "W", "W", "W", "W", "W", "W", "W", "W", "W", "W", "W", "W", "W"], "positions_A": [[-12.066, 4.05, 21.917], [-12.062, 5.715, 23.184], [-12.06, 5.705, 24.914], [-10.616, 4.871, 25.427], [-12.048, 5.733, 20.63], [-12.037, 5.748, 18.924], [-10.587, 4.911, 18.4], [-13.501, 6.552, 21.907], [-13.508, 8.217, 23.176], [-13.506, 8.209, 24.908], [-12.062, 7.375, 25.421], [-13.507, 8.22, 20.612], [-13.512, 8.243, 18.9], [-12.054, 7.432, 18.352], [-9.167, 4.04, 21.94], [-9.167, 5.707, 23.204], [-9.167, 5.706, 24.932], [-7.719, 4.872, 25.438], [-9.153, 5.71, 20.662], [-9.144, 5.716, 18.96], [-7.702, 4.85, 18.435], [-10.61, 6.549, 21.928], [-10.621, 8.215, 23.196], [-10.615, 8.211, 24.925], [-9.169, 7.377, 25.436], [-10.615, 8.219, 20.652], [-10.616, 8.248, 18.948], [-9.176, 7.397, 18.427], [-12.064, 9.054, 21.917], [-12.068, 10.721, 23.192], [-12.062, 10.715, 24.921], [-10.616, 9.881, 25.432], [-12.072, 10.739, 20.654], [-12.07, 10.755, 18.955], [-10.626, 9.924, 18.46], [-7.711, 6.532, 21.944], [-7.718, 8.205, 23.209], [-7.719, 8.208, 24.936], [-6.27, 7.374, 25.436], [-7.716, 8.19, 20.679], [-7.72, 8.189, 18.981], [-6.29, 7.337, 18.417], [-9.166, 9.042, 21.944], [-9.166, 10.713, 23.209], [-9.166, 10.714, 24.936], [-7.717, 9.88, 25.439], [-9.162, 10.714, 20.684], [-9.158, 10.705, 18.987], [-7.713, 9.848, 18.49], [-4.82, 6.532, 21.925], [-4.821, 8.205, 23.194], [-4.824, 8.205, 24.923], [-3.377, 7.37, 25.423], [-4.837, 8.196, 20.653], [-4.838, 8.179, 18.952], [-3.406, 7.355, 18.391], [-6.27, 9.038, 21.94], [-6.264, 10.71, 23.201], [-6.269, 10.711, 24.929], [-4.821, 9.876, 25.427], [-6.26, 10.705, 20.663], [-6.257, 10.671, 18.96], [-4.799, 9.839, 18.424], [-7.71, 11.542, 21.943], [-7.709, 13.213, 23.204], [-7.716, 13.216, 24.932], [-6.267, 12.382, 25.431], [-7.703, 13.201, 20.657], [-7.702, 13.183, 18.953], [-6.264, 12.323, 18.379], [-1.937, 6.544, 21.904], [-1.939, 8.213, 23.179], [-1.937, 8.207, 24.91], [-0.493, 7.372, 25.419], [-1.953, 8.222, 20.633], [-1.956, 8.23, 18.932], [-0.516, 7.42, 18.396], [-3.384, 9.049, 21.916], [-3.376, 10.717, 23.181], [-3.379, 10.711, 24.912], [-1.935, 9.876, 25.418], [-3.374, 10.724, 20.628], [-3.365, 10.713, 18.921], [-1.902, 9.9, 18.393], [-4.819, 11.548, 21.92], [-4.819, 13.218, 23.183], [-4.824, 13.215, 24.914], [-3.379, 12.38, 25.417], [-4.824, 13.206, 20.62], [-4.828, 13.195, 18.91], [-3.376, 12.379, 18.333], [-10.176, 2.998, 15.683], [-7.486, 3.707, 15.681], [-4.71, 4.341, 15.778], [-1.902, 4.818, 15.823], [-10.66, 0.28, 15.798], [-7.859, 0.906, 15.709], [-5.14, 1.598, 15.68], [-2.424, 2.167, 15.716], [-11.217, -2.343, 15.714], [-8.392, -1.762, 15.709], [-5.551, -1.131, 15.714], [-2.698, -0.55, 15.727], [0.11, -0.056, 15.736], [-9.955, -3.371, 13.597], [-7.174, -2.793, 13.597], [-5.839, 5.298, 13.597], [-3.059, 5.876, 13.597], [-11.846, 1.445, 13.597], [-9.065, 2.023, 13.597], [-6.284, 2.601, 13.597], [-3.504, 3.179, 13.597], [-0.723, 3.757, 13.597], [-9.51, -0.674, 13.597], [-6.729, -0.096, 13.597], [-3.948, 0.482, 13.597], [-1.168, 1.06, 13.597], [-11.122, -2.312, 11.358], [-8.342, -1.734, 11.358], [-5.561, -1.156, 11.358], [-2.781, -0.578, 11.358], [0.0, 0.0, 11.358], [-10.233, 3.082, 11.358], [-7.452, 3.66, 11.358], [-4.672, 4.238, 11.358], [-1.891, 4.816, 11.358], [-10.678, 0.385, 11.358], [-7.897, 0.963, 11.358], [-5.116, 1.541, 11.358], [-2.336, 2.119, 11.358], [-0.723, 3.757, 9.131], [-9.51, -0.674, 9.131], [-6.729, -0.096, 9.131], [-3.948, 0.482, 9.131], [-1.168, 1.06, 9.131], [-9.955, -3.371, 9.131], [-7.174, -2.793, 9.131], [-5.839, 5.298, 9.131], [-3.059, 5.876, 9.131], [-11.846, 1.445, 9.131], [-9.065, 2.023, 9.131], [-6.284, 2.601, 9.131], [-3.504, 3.179, 9.131], [-1.891, 4.816, 7.0], [-10.678, 0.385, 7.0], [-7.897, 0.963, 7.0], [-5.116, 1.541, 7.0], [-2.336, 2.119, 7.0], [-11.122, -2.312, 7.0], [-8.342, -1.734, 7.0], [-5.561, -1.156, 7.0], [-2.781, -0.578, 7.0], [0.0, 0.0, 7.0], [-10.233, 3.082, 7.0], [-7.452, 3.66, 7.0], [-4.672, 4.238, 7.0]]}, "structure_after_dft": {"cell_A": [[-1.446, 7.513, 0.0], [-11.567, -5.009, 0.0], [0.0, 0.0, 32.439]], "symbols": ["W", "N", "Si", "N", "N", "Si", "N", "W", "N", "Si", "N", "N", "Si", "N", "W", "N", "Si", "N", "N", "Si", "N", "W", "N", "Si", "N", "N", "Si", "N", "W", "N", "Si", "N", "N", "Si", "N", "W", "N", "Si", "N", "N", "Si", "N", "W", "N", "Si", "N", "N", "Si", "N", "W", "N", "Si", "N", "N", "Si", "N", "W", "N", "Si", "N", "N", "Si", "N", "W", "N", "Si", "N", "N", "Si", "N", "W", "N", "Si", "N", "N", "Si", "N", "W", "N", "Si", "N", "N", "Si", "N", "W", "N", "Si", "N", "N", "Si", "N", "W", "W", "W", "W", "W", "W", "W", "W", "W", "W", "W", "W", "W", "W", "W", "W", "W", "W", "W", "W", "W", "W", "W", "W", "W", "W", "W", "W", "W", "W", "W", "W", "W", "W", "W", "W", "W", "W", "W", "W", "W", "W", "W", "W", "W", "W", "W", "W", "W", "W", "W", "W", "W", "W", "W", "W", "W", "W", "W", "W", "W", "W", "W", "W", "W"], "positions_A": [[-12.072, 4.027, 22.169], [-12.072, 5.696, 23.419], [-12.071, 5.695, 25.153], [-10.626, 4.86, 25.649], [-12.069, 5.699, 20.917], [-12.066, 5.703, 19.183], [-10.618, 4.867, 18.704], [-13.517, 6.531, 22.166], [-13.519, 8.2, 23.417], [-13.517, 8.199, 25.151], [-12.072, 7.364, 25.647], [-13.518, 8.2, 20.911], [-13.518, 8.205, 19.173], [-12.071, 7.374, 18.686], [-9.179, 4.025, 22.175], [-9.179, 5.695, 23.424], [-9.179, 5.695, 25.158], [-7.732, 4.86, 25.651], [-9.176, 5.694, 20.925], [-9.173, 5.695, 19.193], [-7.729, 4.853, 18.708], [-10.624, 6.53, 22.172], [-10.627, 8.199, 23.423], [-10.626, 8.2, 25.156], [-9.179, 7.365, 25.651], [-10.626, 8.199, 20.922], [-10.627, 8.204, 19.187], [-9.182, 7.365, 18.706], [-12.072, 9.034, 22.169], [-12.074, 10.704, 23.421], [-12.072, 10.704, 25.155], [-10.626, 9.869, 25.65], [-12.073, 10.706, 20.923], [-12.074, 10.71, 19.192], [-10.629, 9.874, 18.713], [-7.731, 6.527, 22.175], [-7.732, 8.198, 23.424], [-7.732, 8.199, 25.158], [-6.286, 7.364, 25.65], [-7.733, 8.195, 20.926], [-7.734, 8.193, 19.193], [-6.291, 7.354, 18.704], [-9.179, 9.032, 22.175], [-9.178, 10.702, 23.425], [-9.178, 10.704, 25.158], [-7.732, 9.869, 25.651], [-9.178, 10.702, 20.929], [-9.178, 10.699, 19.198], [-7.732, 9.861, 18.715], [-4.839, 6.528, 22.168], [-4.839, 8.198, 23.42], [-4.84, 8.198, 25.153], [-3.394, 7.363, 25.646], [-4.843, 8.197, 20.919], [-4.843, 8.193, 19.185], [-3.4, 7.361, 18.692], [-6.286, 9.032, 22.172], [-6.284, 10.702, 23.422], [-6.286, 10.703, 25.155], [-4.84, 9.868, 25.647], [-6.285, 10.701, 20.921], [-6.283, 10.695, 19.187], [-4.834, 9.861, 18.7], [-7.731, 11.536, 22.174], [-7.73, 13.206, 23.423], [-7.732, 13.208, 25.156], [-6.285, 12.373, 25.648], [-7.73, 13.203, 20.921], [-7.728, 13.198, 19.188], [-6.283, 12.361, 18.689], [-1.95, 6.53, 22.164], [-1.951, 8.199, 23.417], [-1.95, 8.199, 25.151], [-0.504, 7.364, 25.646], [-1.952, 8.202, 20.915], [-1.953, 8.204, 19.181], [-0.509, 7.373, 18.696], [-3.396, 9.035, 22.166], [-3.394, 10.704, 23.417], [-3.395, 10.703, 25.151], [-1.949, 9.868, 25.645], [-3.394, 10.706, 20.913], [-3.39, 10.705, 19.177], [-1.94, 9.874, 18.694], [-4.84, 11.538, 22.167], [-4.839, 13.207, 23.417], [-4.84, 13.207, 25.151], [-3.395, 12.372, 25.645], [-4.84, 13.205, 20.911], [-4.84, 13.203, 19.174], [-3.392, 12.373, 18.675], [-10.221, 3.071, 15.292], [-7.454, 3.668, 15.295], [-4.68, 4.254, 15.31], [-1.893, 4.815, 15.321], [-10.672, 0.37, 15.313], [-7.894, 0.958, 15.299], [-5.123, 1.553, 15.296], [-2.351, 2.126, 15.3], [-11.138, -2.321, 15.3], [-8.351, -1.741, 15.296], [-5.561, -1.146, 15.298], [-2.768, -0.568, 15.304], [0.019, -0.008, 15.301], [-9.955, -3.371, 13.185], [-7.174, -2.793, 13.185], [-5.839, 5.298, 13.185], [-3.059, 5.876, 13.185], [-11.846, 1.445, 13.185], [-9.065, 2.023, 13.185], [-6.284, 2.601, 13.185], [-3.504, 3.179, 13.185], [-0.723, 3.757, 13.185], [-9.51, -0.674, 13.185], [-6.729, -0.096, 13.185], [-3.948, 0.482, 13.185], [-1.168, 1.06, 13.185], [-11.122, -2.312, 10.963], [-8.342, -1.734, 10.963], [-5.561, -1.156, 10.963], [-2.781, -0.578, 10.963], [0.0, 0.0, 10.963], [-10.233, 3.082, 10.963], [-7.452, 3.66, 10.963], [-4.672, 4.238, 10.963], [-1.891, 4.816, 10.963], [-10.678, 0.385, 10.963], [-7.897, 0.963, 10.963], [-5.116, 1.541, 10.963], [-2.336, 2.119, 10.963], [-0.723, 3.757, 8.741], [-9.51, -0.674, 8.741], [-6.729, -0.096, 8.741], [-3.948, 0.482, 8.741], [-1.168, 1.06, 8.741], [-9.955, -3.371, 8.741], [-7.174, -2.793, 8.741], [-5.839, 5.298, 8.741], [-3.059, 5.876, 8.741], [-11.846, 1.445, 8.741], [-9.065, 2.023, 8.741], [-6.284, 2.601, 8.741], [-3.504, 3.179, 8.741], [-1.891, 4.816, 6.62], [-10.678, 0.385, 6.62], [-7.897, 0.963, 6.62], [-5.116, 1.541, 6.62], [-2.336, 2.119, 6.62], [-11.122, -2.312, 6.62], [-8.342, -1.734, 6.62], [-5.561, -1.156, 6.62], [-2.781, -0.578, 6.62], [0.0, 0.0, 6.62], [-10.233, 3.082, 6.62], [-7.452, 3.66, 6.62], [-4.672, 4.238, 6.62]]}}], "run_times": ["starting structure from the learned potential PET-MAD, 2 runs (143 to 156 atoms): 141 to 160 s each on 16 vCPUs (AMD EPYC, Intel Xeon).", "r²SCAN+rVV10 relaxation in our DFT code, 2 runs (143 to 156 atoms): 1,958 to 2,103 s each on 60 vCPUs (Intel Xeon).", "r²SCAN+rVV10 single point in our DFT code, 2 runs (143 to 156 atoms): 175 to 200 s each on 60 vCPUs (AMD EPYC).", "r²SCAN+rVV10 single points on the whole and its two parts in our DFT code, 2 runs (143 to 156 atoms): 140 to 419 s each on 60 vCPUs (AMD EPYC, Intel Xeon)."]}